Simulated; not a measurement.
{"formula": "Pt3Si4", "space_group": "C2/m", "property": "Bader charges", "method": {"name": "r²SCAN, with Bader's analysis of the density", "program": "our DFT code", "known_error": "In our tests on over 100 crystals, our DFT code's and VASP's mean charges of an element differed by 0.01 e in the median, and by about 0.3 e at most, in perchlorates, where our DFT code's match a calculation with all the electrons."}, "notes": ["Sites are numbered by element in the order of the structure's list, and are given only where an element's atoms differ by 0.05 e or more.", "A Bader charge is not an oxidation state: in a salt it's usually smaller, and in an alloy it also counts how the atoms share the space.", "Our own script averages the atoms' charges, and gives any maximum of the density on a bond between two like atoms of a non-metal or metalloid to those atoms.", "Electrons between the atoms, as in an electride, count as an atom's unless the density has a maximum there.", "The values leave out spin–orbit coupling."], "structure": {"cell": {"a": 6.71, "b": 3.838, "c": 8.921, "beta": 103.11}, "sites": [["Pt", "2a", 0, 0, 0], ["Pt", "4i", 0.1215, 0, 0.3087], ["Si", "4i", 0.1839, 0, 0.5875], ["Si", "4i", 0.3812, 0, 0.1399]], "relaxed_in": "r²SCAN", "starting_structure": "a calculated one from the Alexandria database"}, "values": {"mean_charges_e": {"Pt": -1.53, "Si": 1.15}, "charges_of_unlike_sites_e": {"Pt1": -1.09, "Pt2": -1.76, "Si1": 1.45, "Si2": 0.86}, "mean_basin_volumes_Å3": {"Pt": 22.1, "Si": 11.4}}, "ground_state": {"method": "r²SCAN", "program": "our DFT code", "energy_above_hull_meV_per_atom": 53, "magnetic_order": "none"}, "run_times": {"this_property": ["Our DFT code, r²SCAN single point with Bader charges (7 atoms, 845 k-points): 10 s on 16 vCPUs (AMD EPYC)."]}}